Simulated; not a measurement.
{"formula": "Cd4SeS3", "space_group": "R3m", "property": "lattice thermal conductivity", "of": {"temperature_K": 600}, "method": {"name": "the phonons' Boltzmann equation with three-phonon, four-phonon and isotope scattering, and wave-like tunnelling between branches, on forces from r²SCAN+rVV10", "program": "The DFT code, phono3py 4.13 and FourPhonon 1.3, with our own scripts for the force constants", "known_error": "In our tests near 300 K, some in PBEsol, crystals that were too anharmonic for this method or had imaginary modes came out at 0.3 to 4 times the measured value."}, "notes": ["Se and S are ordered here on sites with like surroundings, over which a real sample may mix them at random. The conductivity is the ordered model's. Scattering by disorder is left out, so the disordered alloy's may be several times lower, above all where it mixes unlike masses.", "An element's sites are numbered in the order in which the structure lists them.", "Wavevectors q are in the reciprocal axes of the conventional cell.", "The remaining notes are on the crystal's structure and ground state.", "The gap in r²SCAN+rVV10 is typically 20 to 30% too narrow, by our tests."], "caution": "Some of these results are doubtful; see the notes after them.", "structure": {"cell": {"a": 4.179, "c": 40.993}, "sites": [["Cd", "3a", 0, 0, 0], ["Cd", "3a", 0, 0, 0.2447], ["Cd", "3a", 0, 0, 0.4964], ["Cd", "3a", 0, 0, 0.7481], ["Se", "3a", 0, 0, 0.3091], ["S", "3a", 0, 0, 0.0617], ["S", "3a", 0, 0, 0.5582], ["S", "3a", 0, 0, 0.8099]], "relaxed_in": "r²SCAN+rVV10", "starting_structure": "a calculated one from the Alexandria database"}, "values": {"conductivity_W_per_m_K": null}, "ground_state": {"method": "r²SCAN+rVV10", "program": "dft", "energy_above_hull_meV_per_atom": 7, "magnetic_order": "none"}, "notes_on_the_results": {"notes": ["The conductivity isn't settled, since in displacements as large as thermal motion's at 600 K the cubic forces are 34.3% of the harmonic ones, and we trust force constants of the lattice at rest only up to 30%. Its phonons' widths are on average 4.1% of their frequencies. The fitted force constants give no imaginary phonon.", "The solution itself came to 2.27 W/(m K), as a mean over directions. That and the figures below may be far off, and count as no values. In our tests, crystals that were too anharmonic mostly came out at 0.4 to 0.9 times their measured conductivities, but CuI at 4 times. The force constants were fitted to the forces in 170 randomly displaced supercells, with Born charges found by perturbation theory with r²SCAN.", "By direction, the solution came to 2.37 W/(m K) in the plane of a and b, and 2.08 along c.", "The heat capacity is 1.58 MJ/(m³ K). In displacements as large as classical thermal motion's, the cubic forces are 34% of the harmonic ones. The strongest bonds set that figure, which says little of a loosely held atom. Over all the modes, most of which carry little heat, the phonons' widths are on average 4.1% of their frequencies, and would be 1.7% without four-phonon scattering. Four-phonon collisions make 49% of the scattering of those that carry the heat.", "Half of the heat is carried by phonons below 35 cm⁻¹, and nine tenths below 91, in a spectrum that reaches 298 and whose widest gap runs from 146 to 180. Half is carried by free paths of over 28 nm, in modes that hold 1.4% of the heat capacity. Half is carried by phonons that are faster than 1.8 km/s, and half by those that live longer than 13 ps. These medians follow whichever modes still carry the heat, so more scattering can raise them.", "By frequency, in steps of 20 cm⁻¹ from zero, the shares of the heat are 22, 35, 22, 8, 3 and 5%, with 4% above 120. By branch, counted from the lowest at each wavevector, the first 6 carry 20, 23, 7, 9, 3 and 5%, and the other 18 together 33%.", "These are the 8 modes with the largest shares of the heat on this mesh of 1,521 wavevectors, each with its number of equivalent wavevectors, its frequency, speed and lifetime, and their joint share: branch 1 at q = (1/13, 0, 0), ×6, 12 cm⁻¹, 1.9 km/s, 74 ps, 2.3%; branch 2 at q = (1/13, 0, 0), ×6, 13 cm⁻¹, 1.8 km/s, 78 ps, 2.2%; branch 2 at q = (1/13, 0, 2/3), ×6, 17 cm⁻¹, 2.9 km/s, 46 ps, 2.1%; branch 4 at q = (1/13, 0, 0), ×6, 30 cm⁻¹, 3.8 km/s, 16 ps, 2.0%; branch 3 at q = (0, 0, 1/3), ×2, 12 cm⁻¹, 4.5 km/s, 120 ps, 1.9%; branch 2 at q = (0, 1/13, 1/3), ×6, 15 cm⁻¹, 1.9 km/s, 62 ps, 1.6%; branch 1 at q = (0, 1/13, 1/3), ×6, 13 cm⁻¹, 1.9 km/s, 61 ps, 1.6%; branch 4 at q = (0, 1/13, 1/3), ×6, 29 cm⁻¹, 3.6 km/s, 16 ps, 1.6%. The modes nearest Γ also stand for the longer waves that the mesh misses, so their shares, and those of the lowest frequencies, depend on the mesh. The four-phonon rates are sampled at random, so the lifetime and share of a mode that is scattered mostly that way can be far off.", "It would be 163% higher without four-phonon scattering, 1% higher with one isotope of each element, and 1% lower by relaxation times, which treat every collision as resisting the flow. The rise without four-phonon scattering is more than those collisions' share suggests, partly since it rests on modes with little other scattering, which are sampled coarsely. Tunnelling between modes gives 7% of it, or 0.16 W/(m K), which is left out of the shares of the heat above. Our own correction for the longest sound waves, which phono3py's mesh samples poorly, gives 6% of the conductivity. In grains of 100 nm, whose walls scatter every phonon, it is 1.69 W/(m K), or 74% as much. Of the heat in those grains, tunnelling aside, half is carried below 42 cm⁻¹ and nine tenths below 105, and the lowest three branches carry 41%. With the bulk crystal's tunnelling, the conductivity within such a grain is 1.84 W/(m K) along a, 1.84 along b and 1.40 along c. Tunnelling isn't calculated again for the mean values without four-phonon scattering, with one isotope of each element and in grains, but is held at 0.16 W/(m K).", "By the fitted force constants, the lowest optical mode at Γ is 28 cm⁻¹, moving the atoms mostly perpendicular to c, with 71% of its kinetic energy on Cd (37% on Cd1 and 18% on Cd3) and 22% on Se; and the lowest mode of the waves that double the cell, at q = (0, 0, 3/2), is 18 cm⁻¹, moving the atoms mostly perpendicular to c, with 69% of its kinetic energy on Cd (32% on Cd1 and 28% on Cd4), 20% on Se and 10% on S. Under 40 cm⁻¹ the fit can be off by tens of cm⁻¹, and can hide a weak instability.", "At 600 K its phonons are strongly damped. Heat then also shifts their frequencies, which is left out, and can change the value by a third or more.", "A separate calculation of its harmonic spectrum, by frozen waves, found no imaginary mode at its own wavevectors.", "The remaining notes are on the crystal's structure and ground state.", "Another structure of this formula, one from Alexandria in space group Pmn2_1, lies 5 meV per atom below the crystal."]}, "run_times": {"this_property": ["Drawing of randomly displaced supercells: 2 s on 4 vCPUs (AMD EPYC).", "r²SCAN+rVV10 single point, 162 runs: from 6 s (24 atoms, 16 k-points) to 35 s (40 atoms, 24 k-points) on 16 vCPUs, summing to 41 min.", "r²SCAN+rVV10 single point, 12 runs (40 atoms, 4 k-points): 18 to 38 s each on 4 vCPUs (AMD EPYC), summing to 5.6 min.", "r²SCAN DFPT permittivity and Born charges with their ground state (8 atoms, 128 k-points, 432-point k-mesh for the density and further k-points of its own for the field's response): 58 s on 16 vCPUs (AMD EPYC).", "phono3py and FourPhonon, phonon Boltzmann transport with three-phonon scattering and randomly sampled four-phonon processes, after a fit of force constants to given forces (8 atoms, 1,521 three-phonon q-points): 2.5 min on 16 vCPUs (AMD EPYC).", "Together these used 12 vCPU-hours."]}}